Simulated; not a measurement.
{"formula": "Na2CeMgSe4", "space_group": "P2/m", "property": "orbital make-up of the electronic states", "method": {"name": "r²SCAN+rVV10, with Löwdin's projections of the states", "program": "our DFT code", "known_error": "In our tests on 61 crystals, our DFT code and VASP agreed within 0.05 eV on a centre and 1 point on a share nine times in ten, but another choice of orbitals often changes a share by 10 to 60% of itself, and typically moves a centre by 0.1 eV, or by 0.3 for an early metal's d and 0.7 for a metal's p."}, "notes": ["Our DFT code projects the states on free atoms' orbitals, made orthogonal by Löwdin's method, and our own script averages over energy, so counts and shares are approximate.", "A shell's centre is the mean energy of the middle 80% of its filled states, over all its element's atoms, and its marks are the means around their 10% and 90% points. Its count includes its share of the bonds, so a formally empty shell has one too.", "Energies are from the valence-band top, and states are counted down to −12 eV, or −17 for Ce 5d and Se 4p. A shell may have gaps between its marks, so its centre is a mean and needn't be a level. Weight in a distant band can pull a mark far out, and the centre too.", "The shares of the highest filled and the lowest empty state are means over any states that are degenerate with them. Those within 0.3 eV can differ, since a flatter band nearby can outweigh that state.", "The rest of the states lies in shells that aren't named, such as most elements' outer s, or in no orbital, as between the atoms. Most metals' empty p shells aren't projected on, so their neighbours' counts and shares take in part of that weight.", "The d shell of Ce is wide enough to take in part of the neighbours' states, so its weight in the filled states can be too high.", "These states are calculated without spin–orbit coupling, which would split Ce 4f and Se 4p.", "The remaining notes are on the crystal's structure and ground state.", "r²SCAN leaves the 4f electron of trivalent Ce at the Fermi level, which can make an insulator a metal. A partly filled 4f shell has several states in r²SCAN, and a calculation can end in one that is up to 0.1 eV per atom above the lowest."], "caution": "The crystal's structure or ground state is in some doubt; see the notes after the results.", "structure": {"cell": {"a": 6.927, "b": 4.12, "c": 7.241, "beta": 108.98}, "sites": [["Na", "1a", 0, 0, 0], ["Na", "1e", 0.5, 0.5, 0], ["Ce", "1f", 0, 0.5, 0.5], ["Mg", "1g", 0.5, 0, 0.5], ["Se", "2m", 0.2494, 0, 0.7334], ["Se", "2n", 0.2643, 0.5, 0.277]], "relaxed_in": "r²SCAN+rVV10", "starting_structure": "a calculated one from the Alexandria database"}, "values": {"filled_shells": {"Ce 5d": {"electrons_per_atom": 2.2, "centre_eV": null, "lower_mark_eV": null, "upper_mark_eV": -0.9}, "Ce 4f": {"electrons_per_atom": 1.0, "centre_eV": -0.6, "lower_mark_eV": -1.6, "upper_mark_eV": -0.2}, "Se 4p": {"electrons_per_atom": 4.9, "centre_eV": -1.37, "lower_mark_eV": -2.8, "upper_mark_eV": -0.3}}, "shares_within_0.3_eV_of_the_valence_band_top_percent": {"Se 4p": 85, "Ce 4f": 11, "Ce 5d": 2, "the rest": 2}, "shares_within_0.3_eV_of_the_conduction_band_bottom_percent": {"Ce 4f": 97, "Se 4p": 2, "Ce 5d": 1}, "shares_of_the_highest_filled_state_percent": {"Se 4p": 70, "Ce 4f": 29, "the rest": 2}, "shares_of_the_lowest_empty_state_percent": {"Ce 4f": 100}}, "ground_state": {"method": "r²SCAN+rVV10", "program": "our DFT code", "energy_above_hull_meV_per_atom": 16, "magnetic_order": "none"}, "notes_on_the_results": {"notes": ["Part of Ce 5d lies far down, among the s bands, which pull its lower mark down to −11.3 eV, and can pull its centre too, which comes out at −2.93 eV, so neither is given as a value.", "The remaining notes are on the crystal's structure and ground state.", "At its size, the gap in r²SCAN+rVV10 is typically 20 to 40% too narrow, by our tests, and can be under half the real one.", "Its Ce comes out tetravalent, with no moment, which is doubtful in a compound without N, O, F or Cl: in our tests Ce was trivalent in all 30 such compounds that had a gap and a measured structure, though most of their formulas ask for that. So the real crystal, if it exists, may have moments on Ce, and then a narrower gap or none, whatever the method's usual error."]}, "run_times": {"this_property": ["Our DFT code, r²SCAN+rVV10 single point with density of states (8 atoms, 96 k-points, 1,008-point k-mesh for the density of states): 31 s on 16 vCPUs (Intel Xeon)."]}}